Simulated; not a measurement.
{"formula": "Zr3FeIr2", "space_group": "Cmmm", "property": "Bader charges", "method": {"name": "r²SCAN, with Bader's analysis of the density", "program": "our DFT code", "known_error": "In our tests on over 100 crystals, our DFT code's and VASP's mean charges of an element differed by 0.01 e in the median, and by about 0.3 e at most, in perchlorates, where our DFT code's match a calculation with all the electrons."}, "notes": ["Sites are numbered by element in the order of the structure's list, and are given only where an element's atoms differ by 0.05 e or more.", "A Bader charge is not an oxidation state: in a salt it's usually smaller, and in an alloy it also counts how the atoms share the space.", "Our own script averages the atoms' charges, and gives any maximum of the density on a bond between two like atoms of a non-metal or metalloid to those atoms.", "Electrons between the atoms, as in an electride, count as an atom's unless the density has a maximum there.", "The values leave out spin–orbit coupling.", "The remaining notes are on the crystal's structure and ground state.", "r²SCAN puts the magnetic metals Cr, Fe and Co too low in energy beside many of their compounds, so one that has been made can seem unstable, most of all where that element is among its competing phases.", "r²SCAN can give a metal moments that are too large, or that the real one lacks, and can choose the wrong order."], "caution": "The crystal's structure or ground state is in some doubt; see the notes after the results.", "structure": {"cell": {"a": 4.619, "b": 13.871, "c": 6.531}, "sites": [["Zr", "4k", 0, 0, 0.247], ["Zr", "8n", 0, 0.331, 0.2445], ["Fe", "4i", 0, 0.1649, 0], ["Ir", "2b", 0.5, 0, 0], ["Ir", "2c", 0.5, 0, 0.5], ["Ir", "4j", 0, 0.1646, 0.5]], "relaxed_in": "r²SCAN", "starting_structure": "a calculated one from the Alexandria database"}, "values": {"mean_charges_e": {"Zr": 1.56, "Fe": -0.94, "Ir": -1.88}, "charges_of_unlike_sites_e": {"Zr1": 1.62, "Zr2": 1.54, "Ir1": -2.17, "Ir2": -1.6, "Ir3": -1.87}, "mean_basin_volumes_Å3": {"Zr": 13.3, "Fe": 17.3, "Ir": 23.7}}, "ground_state": {"method": "r²SCAN", "program": "our DFT code", "energy_above_hull_meV_per_atom": 78, "magnetic_order": "ferromagnetic", "kind_of_order_is_decided_in_this_method": false}, "notes_on_the_results": {"notes": ["The remaining notes are on the crystal's structure and ground state.", "The magnetic order is undecided, since the lowest states are too close to rank with confidence."]}, "run_times": {"this_property": ["Our DFT code, r²SCAN single point with Bader charges (12 atoms, 432 k-points, spin-polarised): 58 s on 16 vCPUs (Intel Xeon)."]}}